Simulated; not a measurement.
{"formula": "Sr2Ga", "space_group": "Cmcm", "property": "relaxed structure and formation energy", "method": {"name": "r²SCAN", "program": "dft", "known_error": "On alloys and other crystals with few anions or none in our tests, it missed measured formation enthalpies by 0.05 eV per atom and volumes by 1.5% on average. Its competing phases and elements may have used any of our builds. Put on one zero, their energies agreed within 0.13 meV per atom in nine of ten, but about one magnetic run in fifty ended in another state."}, "notes": ["A learned potential took the relaxation's first steps, and DFT finished it. No distortion of lower symmetry was looked for, except any that an order of spins or orbitals brings, so the crystal may be unstable against one.", "The states at the Fermi level are averaged over about 0.1 eV.", "A label such as Sr1 counts that element's sites, in the structure's order."], "caution": "Some of these results are doubtful; see the notes after them.", "structure": {"cell": {"a": 4.859, "b": 21.89, "c": 4.466}, "sites": [["Sr", "4c", 0, 0.0737, 0.25], ["Sr", "4c", 0, 0.3109, 0.25], ["Ga", "4c", 0, 0.469, 0.25]], "relaxed_in": "r²SCAN", "before_relaxation": {"source": "a calculated one from the Alexandria database", "space_group": "Cmcm", "cell": {"a": 4.866, "b": 21.616, "c": 4.513}, "sites": [["Sr", "4c", 0, 0.0748, 0.25], ["Sr", "4c", 0, 0.3105, 0.25], ["Ga", "4c", 0, 0.4674, 0.25]]}}, "values": {"formation_energy_eV_per_atom": -0.315, "energy_above_hull_meV_per_atom": null, "cohesive_energy_eV_per_atom": 2.46, "band_gap_eV": 0.0, "states_at_fermi_level_per_eV_per_atom": 0.83, "unenhanced_sommerfeld_coefficient_mJ_per_K2_per_mol_of_atoms": 1.95, "density_g_per_cm3": 3.43, "volume_Å3_per_atom": 39.58, "magnetic_order": "antiferromagnetic", "kind_of_order_is_decided_in_this_method": true, "net_moment_μB_per_formula_unit": 0.0, "dimensions_of_bonding": 3, "is_polar": false, "nearest_neighbours_Å": {"Ga–Ga": 2.61, "Sr–Ga": 3.34}, "neighbours": {"Sr1": "6 Ga (2 at 3.34 and 4 at 3.43 Å) and 6 Sr (2 at 3.92 and 4 at 4.16 Å)", "Sr2": "1 Ga at 3.46 Å and 10 Sr (4 at 4.16, 4 at 4.24 and 2 at 4.47 Å)", "Ga": "2 Ga at 2.61 Å (117° apart) and 7 Sr (2 at 3.34, 4 at 3.43 and 1 at 3.46 Å)"}, "lowest_mixture_of_other_formulas": [{"formula": "Sr8Ga7", "space_group": "P2_13", "share_of_atoms": 0.714, "formation_energy_eV_per_atom": -0.481, "structure_is_from": "the Materials Project"}, {"formula": "Sr", "share_of_atoms": 0.286}], "energy_above_that_mixture_meV_per_atom": null}, "notes_on_the_results": {"notes": ["The hull is built from a list of measured and predicted phases of these elements, in the same method. Most of those were relaxed by a learned potential and then loosely by DFT, which in a few left the potential's cell as it was. Unlike the crystal, the competing phases and elements weren't searched for opposed orders of spins that no one atom holds, which could lower some of them.", "The formation energy is relative to fcc Sr (ferromagnetic in r²SCAN, unlike the real metal; the moments lower that metal by about 8 meV per Sr atom) and α-Ga. The magnetic state that is counted for Sr may not be the lowest in this method, and a lower one would raise the formation energy.", "Each spin is spread over several atoms or lies between them. The spin density's absolute value adds up to 0.76 μB per formula unit, and the moments within atomic spheres, without their signs, to 0.01. The state that counts as parallel spins has a net moment of 0.20 μB per formula unit, though part of that state's own spin density is opposed, so that its absolute value adds up to 0.68. DFT often gives a metal weak moments that the real one lacks, so this one's may not be real.", "In its magnetic order, a distortion shifts atoms by up to 0.01 Å, which is averaged out in the structure that is given."]}, "run_times": {"relaxation_and_ground_state": ["The learned potential PET-MAD, first guess at the structure, which DFT may not use (6 atoms): 14 s on 4 vCPUs (AMD EPYC).", "r²SCAN single point, 9 runs: from 8 s (6 atoms, 128 k-points, light settings) to 1.7 min (6 atoms, 128 k-points, spin-polarised, light settings) on 4 vCPUs (Intel Xeon), summing to 7.3 min.", "r²SCAN single point (12 atoms, 96 k-points, spin-polarised, light settings): 56 s on 16 vCPUs (Intel Xeon).", "r²SCAN relaxation (6 atoms, 168 k-points, 6 steps): 34 s on 4 vCPUs (Intel Xeon).", "r²SCAN relaxation, 2 runs (6 atoms, 400 k-points): 14 s (6 steps) and 39 s (spin-polarised, 5 steps) on 16 vCPUs.", "r²SCAN single point, 18 runs (spin-polarised): from 24 s (6 atoms, 72 k-points, light settings) to 5.0 min (12 atoms, 216 k-points) on 4 vCPUs (Intel Xeon), summing to 25 min.", "r²SCAN relaxation (12 atoms, 84 k-points, spin-polarised, 6 steps): 2.5 min on 4 vCPUs (Intel Xeon).", "r²SCAN relaxation (12 atoms, 216 k-points, spin-polarised, 4 steps): 3.0 min on 16 vCPUs (Intel Xeon).", "r²SCAN single point with band energies (12 atoms, 216 k-points, bands at 162 k-points, spin-polarised): 2.2 min on 16 vCPUs (Intel Xeon).", "Together these used 4.2 vCPU-hours."]}}